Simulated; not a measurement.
{"formula": "TiCoGa2", "space_group": "Cmcm", "property": "Bader charges", "method": {"name": "r²SCAN, with Bader's analysis of the density", "program": "our DFT code", "known_error": "In our tests on over 100 crystals, our DFT code's and VASP's mean charges of an element differed by 0.01 e in the median, and by about 0.3 e at most, in perchlorates, where our DFT code's match a calculation with all the electrons."}, "notes": ["A Bader charge is not an oxidation state: in a salt it's usually smaller, and in an alloy it also counts how the atoms share the space.", "Our own script averages the atoms' charges, and gives any maximum of the density on a bond between two like atoms of a non-metal or metalloid to those atoms.", "Electrons between the atoms, as in an electride, count as an atom's unless the density has a maximum there.", "The remaining notes are on the crystal's structure and ground state.", "r²SCAN puts the magnetic metals Cr, Fe and Co too low in energy beside many of their compounds, so one that has been made can seem unstable, most of all where that element is among its competing phases."], "caution": "The crystal's structure or ground state is in some doubt; see the notes after the results.", "structure": {"cell": {"a": 3.973, "b": 9.11, "c": 6.168}, "sites": [["Ti", "4c", 0, 0.0726, 0.25], ["Co", "4c", 0, 0.8058, 0.25], ["Ga", "8f", 0, 0.3625, 0.0441]], "relaxed_in": "r²SCAN", "starting_structure": "a calculated one from the Alexandria database"}, "values": {"mean_charges_e": {"Ti": 1.38, "Co": -0.88, "Ga": -0.25}, "mean_basin_volumes_Å3": {"Ti": 10.9, "Co": 14.5, "Ga": 15.2}}, "ground_state": {"method": "r²SCAN", "program": "our DFT code", "energy_above_hull_meV_per_atom": 80, "magnetic_order": "antiferromagnetic", "kind_of_order_is_decided_in_this_method": false}, "notes_on_the_results": {"notes": ["The remaining notes are on the crystal's structure and ground state.", "The magnetic order is undecided, since the lowest states are too close to rank with confidence. Only some starts reach its moments, and DFT often gives such a metal moments that the real one lacks, so this one's may not be real."]}, "run_times": {"this_property": ["Our DFT code, r²SCAN single point with Bader charges (16 atoms, 432 k-points, spin-polarised): 1.7 min on 16 vCPUs (Intel Xeon)."]}}